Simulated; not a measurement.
{"formula": "Cu3V2O8", "space_group": "P2_1/c", "property": "band gap", "method": {"name": "HSE06, without phonons or spin–orbit coupling", "program": "dft", "known_error": "In our tests on nine magnetic oxides of copper, HSE06's gap was always wider than the measured one, by 1.4 eV on average."}, "notes": ["Excitations within a partly filled d shell can absorb light far below this gap.", "Coordinates of k are in the reciprocal axes of the conventional cell.", "The remaining notes are on the crystal's structure and ground state.", "r²SCAN can choose the wrong magnetic order, or give one to a crystal that really has none."], "values": {"band_gap_eV": 3.27, "gap_type": "direct", "valence_top_at": "zone-boundary point k = (0, 0.5, 0.5)", "conduction_bottom_at": "zone-boundary point k = (0, 0.5, 0.5)", "least_direct_gap_eV": 3.27, "sizes_of_the_largest_moments_within_atomic_spheres_μB": {"Cu": 0.75}}, "measured": ["Measured on Cu3V2O8 (phase not stated): band gap 2.0 eV (indirect).", "Measured on Cu3V2O8 (phase not stated): band gap 2.28 eV (hydrothermal synthesis with PVP).", "Measured on Cu3V2O8 (phase not stated): band gap 2.28 eV (hydrothermal sample, PVP-assisted)."], "structure": {"cell": {"a": 6.225, "b": 7.925, "c": 6.446, "beta": 110.2}, "sites": [["Cu", "2a", 0, 0, 0], ["Cu", "4e", 0.263, 0.2434, 0.3946], ["V", "4e", 0.2543, 0.6168, 0.1466], ["O", "4e", 0.0242, 0.7374, 0.5475], ["O", "4e", 0.2313, 0.0104, 0.8595], ["O", "4e", 0.2481, 0.0046, 0.4323], ["O", "4e", 0.4939, 0.224, 0.2636]], "relaxed_in": "r²SCAN", "starting_structure": "a measured one from the Crystallography Open Database"}, "ground_state": {"method": "r²SCAN", "program": "dft", "energy_above_hull_meV_per_atom": 1, "band_gap_eV": 1.16, "magnetic_order": "antiferromagnetic"}, "notes_on_the_results": {"notes": ["The conduction bands are as low at a point near k = (0.25, 0.25, −0.58), to within 0.01 eV."]}, "run_times": {"this_property": ["HSE06 single point with band energies (26 atoms, 24 k-points, bands at 3 k-points, spin-polarised): 5.6 min on 16 vCPUs (AMD EPYC)."]}}